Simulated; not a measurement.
{"formula": "Ir4Ge3Si", "space_group": "Pm", "property": "surface energy and work function", "of": {"face": "(1 0 1)", "terminations": ["Ge, with Ge at 0.63 Å and 2 Ir at 0.75 Å beneath it as cut", "Ge, with Si at 0.61 Å beneath it as cut"]}, "method": {"name": "r²SCAN on a slab", "program": "dft", "known_error": "In our r²SCAN tests, work functions were 0.2 eV too low on average and up to 0.7 (37 faces of 16 crystals), and five elements' mean surface energies within 21% of measurement; compounds' are untested."}, "notes": ["The surface stress is rough: in our test on one face of a metal, it went from 0.8 to 1.9 N/m with the mesh and the thickness.", "The slab's two sides differ, so its energy and stress are their means, and any pair of numbers is in the order of the terminations.", "The slab is bare and stoichiometric. A learned potential (PET-OMat) chose its cut and starting positions, from which r²SCAN relaxed it, with its middle held. A reconstruction may have been missed, and no other thickness was tried.", "The values leave out spin–orbit coupling."], "values": {"mean_surface_energy_J_per_m2": 1.82, "work_function_eV": [4.92, 5.06], "mean_tensile_surface_stress_averaged_over_directions_N_per_m": 2.7, "outer_atoms_move_out_from_slab_middle_A": [{"Ge": -0.1}, {"Ge": -0.08}]}, "structure": {"cell": {"a": 5.56, "b": 3.517, "c": 6.252, "beta": 89.94}, "sites": [["Ir", "1a", 0, 0, 0], ["Ir", "1a", 0.4898, 0, 0.9203], ["Ir", "1b", -0.0016, 0.5, 0.4274], ["Ir", "1b", 0.4931, 0.5, 0.5178], ["Ge", "1a", 0.3052, 0, 0.2936], ["Ge", "1a", 0.8066, 0, 0.6409], ["Ge", "1b", 0.6874, 0.5, 0.1403], ["Si", "1b", 0.1832, 0.5, 0.7917]], "relaxed_in": "r²SCAN", "starting_structure": "a calculated one from the Open Quantum Materials Database", "slab": {"atoms": 24, "thickness_A": 12.5, "surface_cell": {"a": 3.52, "b": 8.36, "gamma": 90.0}}}, "ground_state": {"method": "r²SCAN", "program": "dft", "energy_above_hull_meV_per_atom": 29, "magnetic_order": "none"}, "notes_on_the_results": {"notes": ["The cut breaks 17.0 Ir–Ge (2.48 to 2.49 Å), 6.8 Ir–Ir (2.81 to 2.88 Å) and 3.4 Ir–Si (2.50 Å) bonds per nm², besides 6.8 Ge–Si (2.89 Å) contacts, for the two new faces together."]}, "run_times": {"this_property": ["The learned potential PET-OMat, first guess at the structure, which DFT may not use (8 atoms): 8 s on 4 vCPUs (AMD EPYC).", "The learned potential PET-OMat, screening and relaxations of candidate slabs, 4 runs (at most 112 atoms): from 46 s (1 face) to 3.1 min (13 faces) on 16 vCPUs, summing to 6.2 min.", "r²SCAN relaxation in a fixed cell, 4 runs (cell with vacuum): from 49 s (24 atoms, 77 k-points, 5 steps) to 3.2 min (48 atoms, 36 k-points, 7 steps) on 16 vCPUs (Intel Xeon), summing to 6.8 min.", "r²SCAN single point, 8 runs: from 30 s (8 atoms, 1,728 k-points) to 2.5 min (24 atoms, 160 k-points, cell with vacuum) on 16 vCPUs (Intel Xeon), summing to 11 min.", "Together these used 6.4 vCPU-hours.", "These runs were for 4 cuts of its faces together."]}}